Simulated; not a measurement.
{"formula": "BaSr2F8", "space_group": "Immm", "property": "magnetic moments under pressure", "method": {"name": "r²SCAN, from cells of slightly less and more volume with the shape and atoms relaxed, at 0 K", "program": "dft", "known_error": "In our tests of r²SCAN on three strongly magnetic metals, the net moment's fall with pressure was within 12% of the measured one in two of them, but three times too small in YFe₂, and in 29 crystals whose d ln m/d ln V was 1 or more, another meta-GGA found no magnetic order in half, and typically differed by a factor of two in the rest."}, "notes": ["The remaining notes are on the crystal's structure and ground state.", "r²SCAN can give a metal moments that are too large, or that the real one lacks, and can choose the wrong order."], "caution": "The crystal's structure or ground state is in some doubt; see the notes after the results.", "values": {"log_moment_slope_with_log_volume": 0.04, "hydrostatic_bulk_modulus_GPa": 64.1}, "structure": {"cell": {"a": 4.137, "b": 6.097, "c": 12.874}, "sites": [["Ba", "2a", 0, 0, 0], ["Sr", "4i", 0, 0, 0.3098], ["F", "4h", 0, 0.1608, 0.5], ["F", "4j", 0.5, 0, 0.141], ["F", "8l", 0, 0.271, 0.165]], "relaxed_in": "r²SCAN", "starting_structure": "a calculated one from the Alexandria database"}, "ground_state": {"method": "r²SCAN", "program": "dft", "energy_above_hull_meV_per_atom": 65, "magnetic_order": "ferromagnetic"}, "notes_on_the_results": {"notes": ["With 2% less and more volume (steps of 0.02 in ln V), and the shape and atoms relaxed, in the same magnetic order, the pressure changes by +1.35 and −1.22 GPa, which is a bulk modulus of 64.1 GPa. Each 1% of volume changes a by 0.33%, b by 0.37% and c by 0.29%.", "The integral of the spin density's size, which is 0.20 μB per atom, changes by −0.08% when squeezed and by +0.07% when stretched, so d ln m/d ln V is 0.04. The net moment doesn't change.", "The remaining notes are on the crystal's structure and ground state.", "A distortion to a lower symmetry strains the crystal by up to 2.2% and shifts atoms by up to 0.06 Å, which is averaged out in the structure that is given.", "The ground state's Fermi level lies about 0.1 eV below a gap of about 0.8 eV, with 1 hole between them for every 11 atoms. The crystal's carriers and moments are those of holes in its anions' p bands. A functional without exact exchange spreads such holes too far, and so can a hybrid on the same symmetric structure. A real crystal would probably trap them, on single anions or in bonds between two, and not be a magnetic metal."]}, "run_times": {"this_property": ["r²SCAN relaxation in a fixed cell, 9 runs (22 atoms, 294 k-points, spin-polarised): from 65 s (1 step) to 2.8 min (7 steps) on 16 vCPUs (AMD EPYC), summing to 17 min."]}}